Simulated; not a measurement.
{"material": "amorphous Al₈₄Y₁₆ oxide", "family": "amorphous high-κ oxides", "design": {"base": "Al", "second": "Y", "second_percent": 16, "third": null, "third_percent": 0, "fourth": null, "fourth_percent": 0, "nitrogen": 0}, "nominal_atomic_percent": {"Al": 33.6, "O": 60.0, "Y": 6.4}, "method": "One cell of this glass, which learned potentials quenched from the melt and DFT then relaxed. One cell's values scatter about the glass's. Springs kept the hot anions from pairing. So fast a quench leaves more disorder than a real glass has, and the composition may really crystallise or unmix. VASP then calculated the cells in r²SCAN+rVV10 at one k-point, without spin. A cell counts as relaxed if no force is over 0.15 eV/Å. A learned potential proposes how the ions follow a strain or a field, and directions in which it slides are pinned. That can leave one cell's modulus a fifth too high. The moduli are Voigt's averages, an upper bound. Neighbours are counted within 1.32 times the cation's usual distance to its three nearest anions, and their means are over the cations. The mean bond length averages each kind of bond's median. The formation energy is from the elements' crystals and molecules, whose runs had their own cutoff and k-meshes, with no correction. The electrons' responses are plain r²SCAN's. The spectrum is of independent electrons on a finer mesh, with the empty bands raised by HSE06's shift. Tauc's line is fitted where α is 30,000 to 200,000 per cm, and no gap is given where it ends well below the cells' lowest transitions. The index is at 633 nm, from ε∞ in a finite field, with that spectrum's dispersion.", "check_against_measurements": {"summary": "Against measurements on dense films and bulk glasses of oxides and oxynitrides, this method's mean error, and its root-mean-square error in a change, were: density 1% low and 5% (45 cases); Young's modulus 18% low and 21% (29 cases); index 1% high and 3% (34 cases); dielectric constant κ 3% low and 37% (76 cases); Tauc gap 13% low and 23% (31 cases, and 1 with no value). Over amorphous materials of all sorts, they were 1% high and 2% for 50 bond lengths, and 1% high and 13% for 53 coordination numbers. No formation energy or thermal conductivity was compared.", "properties": {"density": {"bar": "met", "least_change_taken_as_resolved": "12%"}, "Young's modulus": {"bar": "missed, with an error in a change of 21% (23% among films), against a bar of 11% and 64% for predicting no change", "least_change_taken_as_resolved": "26%"}, "refractive index": {"bar": "missed, with an error in a change of 4.1% among films, against a bar of 3.5% and 19% for predicting no change", "least_change_taken_as_resolved": "7%"}, "dielectric constant κ": {"bar": "missed, with an error in a change of 37% (45% among films), against a bar of 15% and 90% for predicting no change", "least_change_taken_as_resolved": "57%"}, "Tauc gap": {"bar": "missed, with an error in a change of 23%, against a bar of 9% and 39% for predicting no change", "least_change_taken_as_resolved": "26%"}, "mean bond length": {"bar": "missed, with an error in a change of 2.7% among films, against a bar of 2% and 22% for predicting no change", "least_change_taken_as_resolved": "4%"}, "mean coordination number": {"bar": "missed, with an error in a change of 13% (15% among films), against a bar of 10% and 69% for predicting no change", "least_change_taken_as_resolved": "17%"}}}, "atoms_in_the_cell": {"Al": 34, "O": 60, "Y": 6}, "density_g_per_cm3": 3.588, "youngs_modulus_gpa": 129.571, "mean_coordination": 4.8, "mean_bond_length_angstrom": 1.911, "formation_energy_ev_per_atom": -3.316, "bulk_modulus_gpa": 115.245, "shear_modulus_gpa": 49.356, "failures": [], "structure_from_the_learned_potential": {"cubic_cell_side_angstrom": 10.379, "positions_angstrom": {"Al": [[9.516, 0.533, 7.382], [3.77, 0.957, 7.341], [2.526, 7.827, 3.194], [8.528, 9.853, 5.179], [3.325, 2.167, 4.762], [4.202, 4.895, 3.596], [8.771, 2.561, 4.031], [9.475, 10.124, 0.058], [1.332, 0.074, 5.033], [8.102, 7.534, 10.244], [1.916, 1.273, 10.055], [8.43, 3.305, 8.008], [0.86, 4.132, 0.122], [4.717, 6.91, 7.9], [0.907, 8.68, 8.25], [2.297, 0.412, 2.295], [9.659, 7.001, 5.812], [8.505, 2.933, 0.76], [2.76, 3.859, 8.491], [4.453, 9.747, 9.452], [0.834, 8.085, 1.091], [9.981, 6.093, 8.894], [6.175, 2.853, 2.591], [7.239, 6.517, 7.501], [6.96, 10.192, 1.172], [2.689, 6.708, 9.712], [6.243, 9.704, 6.917], [9.811, 0.827, 2.366], [6.069, 3.446, 5.525], [7.204, 5.575, 1.977], [0.111, 3.691, 6.572], [3.288, 3.309, 1.237], [3.279, 8.772, 5.964], [8.877, 8.039, 2.833]], "O": [[9.555, 4.249, 0.255], [3.026, 6.206, 3.781], [4.121, 7.256, 6.192], [10.352, 7.354, 7.5], [3.412, 0.873, 3.554], [10.185, 10.039, 8.759], [7.113, 3.859, 1.479], [3.844, 3.863, 10.054], [10.227, 10.271, 5.935], [1.515, 2.857, 9.442], [9.696, 2.242, 7.404], [2.934, 1.576, 1.097], [2.195, 9.055, 7.229], [2.124, 8.873, 4.637], [6.219, 7.98, 7.442], [1.737, 3.943, 7.029], [9.46, 2.698, 2.401], [2.823, 3.801, 4.397], [8.652, 0.775, 3.93], [5.708, 5.909, 2.897], [9.268, 8.309, 4.567], [6.998, 3.331, 6.988], [7.899, 9.272, 10.172], [2.41, 1.205, 5.987], [0.57, 0.703, 0.669], [6.778, 9.249, 5.153], [1.591, 8.161, 9.791], [8.47, 0.989, 0.939], [4.472, 8.377, 3.444], [4.199, 7.958, 9.255], [7.264, 8.87, 2.442], [8.615, 6.24, 2.801], [5.882, 5.556, 8.043], [1.229, 5.529, 9.507], [9.822, 9.247, 1.76], [7.948, 6.454, 5.926], [2.307, 9.079, 1.843], [5.311, 9.724, 0.594], [1.732, 4.054, 1.638], [3.3, 5.756, 8.204], [0.875, 7.129, 2.588], [3.021, 0.41, 9.002], [5.063, 2.073, 5.113], [6.249, 1.181, 2.216], [3.245, 6.535, 0.968], [6.834, 6.639, 0.642], [5.117, 4.91, 5.197], [7.69, 2.809, 9.493], [9.934, 3.458, 4.932], [9.512, 4.692, 7.721], [8.27, 6.582, 8.82], [7.926, 0.029, 6.896], [0.522, 5.904, 5.253], [9.811, 7.24, 0.17], [5.391, 0.262, 8.232], [4.517, 10.014, 6.105], [4.005, 2.726, 7.716], [7.137, 3.245, 4.079], [4.556, 3.55, 2.447], [0.894, 0.683, 3.391]], "Y": [[5.382, 10.367, 3.854], [5.977, 7.113, 4.762], [2.623, 5.542, 5.902], [0.433, 5.042, 3.205], [5.679, 3.546, 8.899], [4.981, 7.634, 1.363]]}}, "structure_relaxed_by_dft": {"cubic_cell_side_angstrom": 10.371, "positions_angstrom": {"Al": [[9.511, 0.539, 7.382], [3.773, 0.956, 7.323], [2.519, 7.826, 3.2], [8.523, 9.858, 5.18], [3.319, 2.166, 4.739], [4.189, 4.896, 3.574], [8.782, 2.582, 4.025], [9.458, 10.109, 0.059], [1.327, 0.078, 5.023], [8.082, 7.528, 10.233], [1.902, 1.261, 10.038], [8.438, 3.302, 8.006], [0.854, 4.127, 0.113], [4.714, 6.914, 7.9], [0.904, 8.674, 8.25], [2.291, 0.407, 2.285], [9.656, 6.997, 5.814], [8.495, 2.936, 0.757], [2.779, 3.838, 8.486], [4.442, 9.748, 9.442], [0.823, 8.07, 1.098], [9.962, 6.086, 8.9], [6.172, 2.86, 2.596], [7.23, 6.506, 7.498], [6.945, 10.199, 1.167], [2.679, 6.701, 9.707], [6.244, 9.697, 6.92], [9.795, 0.826, 2.363], [6.069, 3.447, 5.519], [7.18, 5.578, 1.969], [0.129, 3.7, 6.569], [3.306, 3.284, 1.223], [3.284, 8.766, 5.954], [8.835, 8.05, 2.843]], "O": [[9.541, 4.242, 0.216], [2.98, 6.182, 3.774], [4.133, 7.253, 6.189], [10.309, 7.367, 7.514], [3.41, 0.868, 3.54], [10.174, 10.033, 8.758], [7.102, 3.862, 1.474], [3.863, 3.841, 10.036], [10.221, 10.267, 5.934], [1.526, 2.854, 9.434], [9.708, 2.246, 7.399], [2.935, 1.556, 1.079], [2.197, 9.023, 7.224], [2.115, 8.873, 4.637], [6.222, 7.977, 7.459], [1.755, 3.933, 7.033], [9.455, 2.696, 2.387], [2.778, 3.794, 4.364], [8.648, 0.789, 3.932], [5.674, 5.902, 2.886], [9.258, 8.309, 4.575], [7.01, 3.325, 6.974], [7.879, 9.266, 10.17], [2.415, 1.2, 5.97], [0.566, 0.692, 0.674], [6.778, 9.238, 5.16], [1.587, 8.158, 9.792], [8.461, 0.991, 0.937], [4.448, 8.353, 3.457], [4.19, 7.961, 9.254], [7.23, 8.897, 2.457], [8.559, 6.273, 2.805], [5.863, 5.546, 8.016], [1.22, 5.536, 9.508], [9.798, 9.24, 1.775], [7.946, 6.449, 5.925], [2.3, 9.065, 1.843], [5.294, 9.733, 0.594], [1.753, 4.026, 1.611], [3.298, 5.757, 8.211], [0.877, 7.11, 2.589], [3.01, 0.411, 8.979], [5.059, 2.08, 5.086], [6.237, 1.194, 2.201], [3.242, 6.51, 0.968], [6.806, 6.651, 0.64], [5.094, 4.895, 5.179], [7.688, 2.785, 9.483], [9.964, 3.455, 4.925], [9.518, 4.689, 7.717], [8.243, 6.54, 8.833], [7.917, 0.045, 6.893], [0.551, 5.906, 5.3], [9.794, 7.252, 0.162], [5.387, 0.264, 8.228], [4.521, 10.008, 6.099], [4.021, 2.718, 7.69], [7.143, 3.258, 4.074], [4.551, 3.54, 2.449], [0.891, 0.689, 3.383]], "Y": [[5.387, 10.346, 3.84], [5.988, 7.102, 4.75], [2.657, 5.529, 5.92], [0.606, 5.009, 3.269], [5.69, 3.532, 8.887], [4.959, 7.639, 1.358]]}}, "run_times": ["melt and quench on the learned potential PET-MAD-S 1.6 (with VASP's single points, to correct its pressure), 6 runs (100 atoms): 2,383 to 8,723 s each on 4 vCPUs (AMD EPYC, Intel Xeon).", "r²SCAN+rVV10 relaxation in VASP, 6 runs (100 atoms): 163 to 638 s each on 16 vCPUs (AMD EPYC, Intel Xeon).", "r²SCAN response to a field in VASP, 4 runs (100 atoms): 770 to 1,742 s each on 16 vCPUs (AMD EPYC, Intel Xeon).", "r²SCAN+rVV10 force constants in VASP, 4 runs (100 atoms): 373 to 624 s each on 16 vCPUs (AMD EPYC, Intel Xeon).", "r²SCAN+rVV10 elastic constants in VASP, 6 runs (100 atoms): 603 to 1,161 s each on 16 vCPUs (AMD EPYC, Intel Xeon).", "HSE06 levels in VASP, 4 runs (100 atoms): 166 to 264 s each on 16 vCPUs (AMD EPYC, Intel Xeon).", "r²SCAN optical spectrum in VASP, 4 runs (100 atoms): 353 to 592 s each on 16 vCPUs (AMD EPYC, Intel Xeon)."]}